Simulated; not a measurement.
{"material": "amorphous Si₃₇Y₃₄Hf₂₉ oxide", "nominal_atomic_percent": {"Hf": 10.25, "O": 64.66, "Si": 13.07, "Y": 12.01}, "how_its_cells_were_made": "The learned potential PET-MAD-S 1.6 cooled 6 melts of about 100 atoms (starting temperature 4400 to 4500 K) at 96 to 99 K/ps, with its pressure corrected to DFT's, to 45% of their starting temperature, and then to 300 K in a few ps. VASP, in r²SCAN+rVV10 without spin, then relaxed each glass's atoms and volume at 0 K. Springs kept the hot anions from pairing. So fast a quench leaves more disorder than a real glass has, and the composition may really crystallise or unmix.", "cell": "Number 5 of 6. One cell's values scatter about the glass's.", "atoms_in_the_cell": {"Hf": 10, "O": 64, "Si": 13, "Y": 12}, "structure": {"method": "A learned potential's quench, last relaxed in r²SCAN+rVV10 by our DFT code.", "cubic_cell_side_angstrom": 10.952, "positions_angstrom": {"Hf": [[10.01, 3.3, 2.69], [8.96, 10.81, 7.17], [1.75, 1.07, 3.31], [2.91, 10.45, 8.35], [7.3, 9.81, 3.75], [7.07, 5.17, 3.92], [5.74, 4.21, 9.85], [7.4, 1.82, 5.06], [4.11, 2.46, 4.84], [6.01, 9.92, 0.77]], "O": [[10.75, 4.21, 4.35], [2.0, 1.99, 5.23], [3.78, 4.0, 6.18], [2.29, 0.53, 1.47], [0.35, 3.81, 9.97], [3.52, 5.8, 3.65], [8.92, 3.08, 0.98], [0.79, 10.33, 4.2], [4.62, 5.64, 10.91], [5.86, 7.96, 10.82], [3.67, 0.28, 4.28], [3.91, 8.81, 7.81], [1.83, 9.69, 6.6], [9.5, 9.4, 9.2], [7.56, 9.02, 1.82], [4.54, 6.66, 6.22], [7.54, 5.51, 10.01], [9.61, 6.78, 8.76], [9.33, 0.89, 9.13], [2.34, 1.44, 7.75], [8.21, 1.82, 6.89], [0.08, 0.74, 6.44], [2.99, 2.76, 3.07], [2.21, 6.05, 8.45], [5.23, 3.2, 0.57], [6.46, 5.01, 2.0], [10.87, 1.62, 2.93], [1.44, 8.97, 1.33], [7.2, 6.86, 7.73], [9.63, 7.71, 0.29], [0.6, 4.3, 1.77], [10.18, 9.36, 6.36], [5.73, 9.64, 5.22], [5.53, 3.21, 3.63], [5.66, 0.87, 0.99], [5.38, 9.75, 2.82], [3.97, 9.83, 0.53], [1.1, 6.21, 5.74], [0.77, 7.99, 9.49], [4.22, 7.32, 1.82], [1.51, 5.93, 0.11], [5.96, 6.97, 3.83], [4.44, 2.78, 9.09], [5.01, 5.05, 8.16], [7.16, 10.22, 7.66], [6.32, 4.69, 5.75], [3.63, 8.43, 4.21], [5.61, 1.64, 5.97], [7.23, 0.81, 3.23], [9.86, 10.66, 0.62], [7.09, 2.77, 9.57], [8.91, 8.59, 3.94], [8.6, 6.15, 2.76], [2.64, 3.55, 0.18], [4.55, 0.21, 9.09], [0.72, 3.32, 7.17], [7.42, 10.57, 10.41], [8.81, 4.57, 7.94], [8.27, 10.91, 5.24], [8.82, 6.16, 5.17], [1.97, 10.54, 10.06], [8.2, 3.33, 3.82], [3.21, 7.71, 10.27], [10.87, 7.19, 3.34]], "Si": [[0.49, 10.15, 5.78], [4.49, 9.85, 4.16], [8.2, 5.95, 8.55], [9.36, 7.04, 3.92], [1.22, 1.89, 6.64], [1.21, 4.32, 0.26], [4.4, 7.15, 3.44], [2.37, 10.04, 0.63], [1.91, 6.87, 9.81], [9.02, 10.65, 10.22], [4.99, 5.13, 6.55], [10.11, 7.97, 9.72], [4.46, 7.23, 0.21]], "Y": [[3.89, 1.5, 10.92], [7.58, 6.83, 0.94], [6.91, 2.47, 1.76], [4.17, 4.38, 1.93], [10.38, 4.99, 6.35], [2.58, 7.49, 6.61], [6.23, 1.29, 8.22], [9.24, 3.06, 9.64], [1.3, 5.59, 3.68], [10.39, 9.13, 2.02], [5.93, 8.45, 7.18], [2.7, 3.83, 8.38]]}}, "density": {"method": "The volume that VASP's r²SCAN+rVV10 gave after the learned potential's quench.", "known_error": "It was 4% from the measured density (root mean square) in 45 oxide glasses and dense films.", "g_per_cm3": 5.36}, "thermal_conductivity": {"method": "Calculated by the harmonic theory of Allen and Feldman, in r²SCAN+rVV10 without spin, by our plane-wave PAW DFT code. That relaxed the cell's atoms again at its volume, to 0.003 eV/Å, and found its force constants by perturbation theory, at 500 eV and Γ. They were interpolated to 4×4×4 wavevectors, with the long-ranged forces of the Born charges. A mode's diffusivity sums its couplings to the others by the heat flux, and we gave that sum's delta function a Gaussian's standard deviation of 1.2 meV, which is four spacings of the lower half of the modes. The modes have Bose–Einstein statistics, and the structure is frozen at every temperature. Anharmonicity, the long free paths of sound waves, any electrons' heat and a film's interfaces are left out.", "known_error": "It usually reads low, and it failed its check on films. For about 55 bulk oxide glasses at room temperature, it gave a median 0.8 of the measured value, and 0.65 to 1.1 for eight in ten. About a quarter of those were measured as diffusivities, which we multiplied by our own heat capacities. For 19 oxide and nitride films the median was 0.8 too, but that range was 0.5 to 1.6, and it predicted the changes between one laboratory's films no better than assuming none. In–Zn and In–Ga–Zn oxides read 0.45 to 0.75, and no oxide of Hf or Zr could be checked. Other temperatures are nearly unchecked, and the cold values can be much lower still, as Si₃N₄'s was at 100 K.", "at_300_k_w_per_m_k": 0.704, "along_x_y_and_z_at_300_k_w_per_m_k": [0.703, 0.718, 0.693], "by_temperature_w_per_m_k": {"100 K": 0.387, "150 K": 0.512, "200 K": 0.598, "250 K": 0.659, "300 K": 0.704, "400 K": 0.764, "500 K": 0.8, "600 K": 0.822}}, "dielectric_response": {"method": "Perturbation theory in r²SCAN+rVV10 by our DFT code, on a shifted 2×2×2 mesh, with the ions' part from the harmonic modes at Γ. One soft mode can dominate that part in a cell.", "known_error": "These weren't themselves checked against measurements. In 356 oxide cells both constants were a median 2% above those of a method in VASP, whose static constant erred by about 25% against measured oxides. That one was 1.6 to 1.8 times too high for five of nine films with much La or Zr, and only 0.4 to 0.6 of the four highest measured constants, those of Nb₂O₅, SrTa₂O₆, LaLuO₃ and a bismuth borate.", "electronic_dielectric_constant": 3.35, "static_dielectric_constant": 12.6, "mean_born_charges_e": {"Hf": 4.54, "O": -2.1, "Si": 3.35, "Y": 3.77}}, "run_times": ["r²SCAN+rVV10 relaxation, perturbation theory with a field and Allen–Feldman sums in our DFT code (99 atoms): 641 s on 16 vCPUs (AMD EPYC)."]}